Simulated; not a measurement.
{"formula": "Bi1.875La0.125S3", "space_group": "Pnma", "property": "random alloy", "of": {"alloy": "(Bi1-xLax)2S3", "x": 0.062}, "method": {"name": "r²SCAN+rVV10 on a special quasirandom cell of 120 atoms, at 0 K and without the entropy of mixing; the gap is HSE06's without spin–orbit coupling, self-consistent on one k-point, plus what a dense mesh adds in the end members, and with degenerate band edges averaged", "program": "The DFT code, and icet 4.0 for the arrangement", "known_error": "In our tests on 56 compounds of Tl, Pb or Bi, HSE06 without spin–orbit coupling missed the measured gap by 0.5 eV on average, and was usually too wide."}, "notes": ["A point with no name holds a band edge of an end member, and in the alloy may lie on a valley's slope.", "In our tests two codes' mixing energies differed by up to 1.3 meV per atom, which here would be 0.06 eV in the interaction parameter.", "The cell holds only 3 La atoms, so it is a rough stand-in for a random alloy.", "La could take 2 kinds of site, and which it prefers wasn't sought.", "Our list of phases has no other structure of this formula, so none was compared.", "Coordinates of k are in the reciprocal axes of the conventional cell."], "values": {"band_gap_eV": 2.05, "band_gap_with_spin_orbit_eV": 1.58, "gap_type": "indirect", "valence_top_at": "near k = (0.33, 0, 0)", "conduction_bottom_at": "Γ", "least_direct_gap_eV": 2.21, "gaps_to_the_conduction_edge_at_other_points_eV": {"near k = (0, 0.26, 0)": 2.21}, "bowing_at_this_x_eV": null, "end_members_gaps_in_this_structure_eV": {"Bi2S3": 1.98}, "mixing_energy_meV_per_atom": 3.2, "interaction_parameter_eV_per_shared_site": 0.136, "formation_energy_eV_per_atom": -0.581, "density_g_per_cm3": 6.69, "volume_Å3_per_atom": 25.08, "volume_above_vegards_law_percent": 0.0}, "structure": {"cell": {"a": 11.35, "b": 3.995, "c": 11.062}, "sites": [[{"Bi": 0.938, "La": 0.062}, "4c", 0.0124, 0.25, 0.1761], [{"Bi": 0.938, "La": 0.062}, "4c", 0.3362, 0.25, 0.9699], ["S", "4c", 0.0482, 0.25, 0.6288], ["S", "4c", 0.215, 0.25, 0.3069], ["S", "4c", 0.3788, 0.25, 0.5569]], "relaxed_in": "r²SCAN+rVV10", "starting_structure": "one between the relaxed Bi2S3 and La2S3, both begun in the structure of Bi2S3, which is a measured one from the Crystallography Open Database"}, "ground_state": {"method": "r²SCAN+rVV10", "program": "dft", "energy_above_hull_meV_per_atom": 5}, "notes_on_the_results": {"notes": ["The gap with spin–orbit coupling is HSE06's, less the 0.47 eV that the coupling takes from r²SCAN+rVV10's gap in this cell.", "The bowing has no value, since the end members' structures differ too much. Taken as they stand, the gaps would give −1.40 eV.", "That figure is of the gap from near k = (0.33, 0, 0) to Γ, which is 1.98 eV in Bi2S3 and 1.68 in La2S3.", "In the form that it relaxes to, La2S3 has a gap of 1.53 eV.", "La2S3 keeps this space group, but differs much from Bi2S3 in its atoms' places or its cell's shape, and the mixing energy and Vegard's law are taken from that form.", "The structure is the supercell's average, in Bi2S3's symmetry, and the atoms lie up to 0.49 Å from its sites. A learned potential took the relaxation's first steps, and DFT finished it.", "The formation energy is relative to rhombohedral Bi, double hcp La and orthorhombic S₈."]}, "run_times": {"this_property": ["r²SCAN+rVV10 single point, 6 runs (20 atoms): from 42 s (48 k-points) to 2.8 min (12 k-points, spin-polarised) on 4 vCPUs, summing to 9.2 min.", "r²SCAN+rVV10 single point (20 atoms, 84 k-points): 15 s on 16 vCPUs (Intel Xeon).", "r²SCAN+rVV10 relaxation, 6 runs: from 8 s (20 atoms, 12 k-points, 2 steps) to 43 min (120 atoms, 2×2×2 k-mesh, 8 steps) on 16 vCPUs, summing to 49 min.", "r²SCAN+rVV10 single point with band energies, 5 runs: from 17 s (20 atoms, 20 k-points, bands at 59 k-points) to 4.2 min (120 atoms, 1 k-point, bands at 3 k-points) on 16 vCPUs, summing to 6.2 min.", "r²SCAN+rVV10 single point with band energies, 5 runs (20 atoms): from 24 s (6 k-points, bands at 3 k-points) to 62 s (20 k-points, bands at 10 k-points) on 4 vCPUs, summing to 2.9 min.", "r²SCAN+rVV10+SOC single point with band energies, 4 runs (20 atoms): from 79 s (6 k-points, bands at 3 k-points) to 14 min (12 k-points, with a search for the band edges) on 16 vCPUs, summing to 21 min.", "r²SCAN+rVV10+SOC single point with band energies (120 atoms, 1 k-point, bands at 2 k-points): 96 min on 32 vCPUs (Intel Xeon).", "The learned potential PET-MAD, first guess at the structure, which DFT may not use (20 atoms): 13 s on 4 vCPUs (AMD EPYC).", "The learned potential PET-MAD, relaxations of the shaken end members, with the choice of their supercell (120 atoms): 49 s on 4 vCPUs (AMD EPYC).", "HSE06 single point with band energies, 2 runs (20 atoms, bands at 3 k-points): 86 s (24 k-points) and 3.8 min (32 k-points) on 32 vCPUs.", "HSE06 single point with band energies, 2 runs (20 atoms, 6 k-points, bands at 3 k-points): 4.5 to 5.8 min each on 16 vCPUs.", "icet and the learned potential PET-MAD, search for a special quasirandom structure, and its relaxation to start DFT from (120 atoms): 86 s on 4 vCPUs (AMD EPYC).", "HSE06 single point with unfolded bands (120 atoms, 1 k-point, bands at 3 k-points): 39 min on 32 vCPUs (AMD EPYC).", "Together these used 99 vCPU-hours.", "Of these, the runs added for a random alloy's supercell used 94 vCPU-hours.", "Its runs, timed or not, include those on its pure end members."]}}